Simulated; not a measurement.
{"formula": "La3Ir3Ga2", "space_group": "Cmcm", "property": "electric field gradients and quadrupole couplings", "method": {"name": "r²SCAN", "program": "dft", "known_error": "These runs use's own PAW data, which differ from the ground state's."}, "notes": ["The gradients are for atoms at rest. Vzz is the tensor's principal value of largest size. A coupling is the size of eQVzz/h, for the isotope's tabulated quadrupole moment Q (Stone, IAEA, INDC(NDS)-0833, 2021). A site's number counts its element's sites in the structure's order.", "Spin–orbit coupling is left out, which can move the gradients at and beside Ir. In our tests it moved some heavy elements' by next to nothing, and Bi's in Bi₂Se₃ by over half."], "caution": "Some of these results are doubtful; see the notes after them.", "values": {"sites": {"La1": {"Vzz_1e21_V_per_m2": -12.3, "asymmetry": 0.17, "isotope": "139La", "quadrupole_coupling_size_MHz": 61.4, "highest_NQR_line_MHz": 13.1}, "La2": {"Vzz_1e21_V_per_m2": 11.4, "asymmetry": 0.54, "isotope": "139La", "quadrupole_coupling_size_MHz": 56.9, "highest_NQR_line_MHz": 11.8}, "Ir1": {"Vzz_1e21_V_per_m2": 32.3, "asymmetry": 0.89, "Vzz_axis": "along a", "isotope": "191Ir", "quadrupole_coupling_size_MHz": 637, "highest_NQR_line_MHz": 358}, "Ir2": {"Vzz_1e21_V_per_m2": -24.9, "asymmetry": 1.0, "isotope": "191Ir", "quadrupole_coupling_size_MHz": 491, "highest_NQR_line_MHz": 283}, "Ga": {"Vzz_1e21_V_per_m2": 4.81, "asymmetry": 0.27, "isotope": "69Ga", "quadrupole_coupling_size_MHz": 19.9, "highest_NQR_line_MHz": 10.1}}}, "structure": {"cell": {"a": 4.143, "b": 12.019, "c": 14.318}, "sites": [["La", "4c", 0, 0.15, 0.25], ["La", "8f", 0, 0.4208, 0.112], ["Ir", "4c", 0, 0.8159, 0.25], ["Ir", "8f", 0, 0.1061, 0.0396], ["Ga", "8f", 0, 0.2791, 0.5802]], "relaxed_in": "r²SCAN", "starting_structure": "a calculated one from the Alexandria database"}, "ground_state": {"method": "r²SCAN", "program": "dft", "energy_above_hull_meV_per_atom": 56, "magnetic_order": "none"}, "notes_on_the_results": {"notes": ["By Löwdin's projections in the DFT code, Ir1's d orbitals hold 8.14 electrons, and dxy + dx²−y² − (dxz + dyz)/2 − dz² is −0.03, with z along the axis of Vzz; Ir2's d orbitals hold 8.13 electrons, and dxy + dx²−y² − (dxz + dyz)/2 − dz² is +0.07, with z along the axis of Vzz. These counts move charge from anions to cations, so they compare only between sites with like neighbours, and to about 0.03 electron. A positive imbalance makes Vzz more positive, but uneven p orbitals, which aren't counted, often outweigh it.", "The gradient at Ir1 and Ir2 is less sure than the known error says.", "At La1, La2 and Ga, a coarser mesh of k-points may change the gradient by up to a quarter, or by 0.04 × 10²¹ V/m² where it is small.", "Where the asymmetry is near 1, Vzz's sign and axis say little."]}, "run_times": {"this_property": ["r²SCAN single point with electric field gradients (16 atoms, 576 k-points): 4.2 min on 4 vCPUs (Intel Xeon).", "r²SCAN single point with electric field gradients on a coarser k-mesh as a check (16 atoms, 288 k-points): 2.5 min on 4 vCPUs (Intel Xeon).", "r²SCAN single point (16 atoms, 288 k-points): 39 s on 16 vCPUs (Intel Xeon).", "Together these used 37 vCPU-minutes."]}}